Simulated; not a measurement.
{"formula": "Cs3Bi2Br9", "space_group": "P-3m1", "property": "relaxed structure and ground state", "method": {"name": "vdW-DF-cx", "program": "VASP 6.6.1", "in_general": "The crystal is relaxed with density functional theory in VASP, a plane-wave PAW code, using vdW-DF-cx, a nonlocal van der Waals functional, with spin. DFT starts from a learned potential's guess (PET-MAD or PET-OMat) where that lies near the starting structure, and from the starting structure too where the guess goes far. A few collinear magnetic orders are tried wherever a moment survives, and the relaxation keeps the starting symmetry unless such an order lowers it. All this is at 0 K, for perfectly ordered crystals, without zero-point energy, spin–orbit coupling or a Hubbard U. VASP gives the energies, forces and stresses, and our own optimiser moves the atoms and the cell, with the stress corrected for the finite cutoff.", "caveats": ["Spin–orbit coupling, which is left out, may narrow this gap. In our tests on 266 insulators with bismuth, pooled over methods from PBE and r²SCAN to hybrids and G₀W₀, it took 0.45 eV off the gap in the median, and up to 1.7."]}, "structure": {"cell": {"a": 7.921, "c": 9.819}, "sites": [["Cs", "1a", 0, 0, 0], ["Cs", "2d", "1/3", "2/3", 0.3363], ["Bi", "2d", "1/3", "2/3", 0.8079], ["Br", "3e", 0.5, 0, 0], ["Br", "6i", 0.164, 0.836, 0.6597]], "relaxed_in": "vdW-DF-cx", "starting_structure": "a measured one from the Crystallography Open Database", "before_relaxation": {"space_group": "P-3m1", "cell": {"a": 7.972, "c": 9.867}, "sites": [["Cs", "1a", 0, 0, 0], ["Cs", "2d", "1/3", "2/3", 0.3331], ["Bi", "2d", "1/3", "2/3", 0.8082], ["Br", "3e", 0.5, 0, 0], ["Br", "6i", 0.1676, 0.8324, 0.6606]]}}, "values": {"volume_Å3_per_atom": 38.1, "density_g_per_cm3": 4.78, "formation_energy_eV_per_atom": -1.285, "band_gap_eV": 2.41, "least_direct_gap_eV": 2.44, "magnetic_order": "none"}, "measured": ["Measured at an unlisted temperature: a = 7.972 Å and c = 9.867 Å (Lazarini, Acta Crystallographica B 33, 2961, 1977; COD 2106376). The relaxed volume is 1.8% smaller. In the measured cell, the relaxed fractional coordinates put every atom within 0.05 Å of its measured place."], "notes_on_the_results": {"notes": ["Relaxed Cs₃Bi₂Br₉: space group P-3m1, 14 atoms in the primitive cell, 38.10 Å³ per atom, 4.78 g/cm³", "Neighbours: Cs1 has 12 Br (6 at 3.96 and 6 at 4.03 Å) [CsBr₁₂ cuboctahedron]. Cs2 has 12 Br (3 at 3.94, 6 at 3.96 and 3 at 4.02 Å) [CsBr₁₂ cuboctahedron]. Bi has 6 Br (3 at 2.74 and 3 at 2.96 Å) [BiBr₆ octahedron, angles 84 to 94°]. Br1 has 2 Bi at 2.96 Å (180° apart) and 4 Cs (2 at 3.96 and 2 at 4.02 Å). Br2 has 1 Bi at 2.74 Å and 4 Cs (1 at 3.94, 2 at 3.96 and 1 at 4.03 Å).", "Formation energy: −1.285 eV per atom, from bcc Cs (space group Im-3m), rhombohedral Bi (space group R-3m) and solid Br₂ (space group Cmce).", "Magnetism: no moments survive from a start with parallel spins.", "Band gap (vdW-DF-cx): 2.41 eV, indirect, from a point near k = (0.11, 0.11, 0) to Γ. At their nearest, the two edges' k-points lie 0.18 Å⁻¹ apart. The least direct gap is 2.44 eV, at Γ. Spin–orbit coupling, which is left out, may narrow this gap. In our tests on 266 insulators with bismuth, pooled over methods from PBE and r²SCAN to hybrids and G₀W₀, it took 0.45 eV off the gap in the median, and up to 1.7. Here k is in the reciprocal axes of the conventional cell."]}, "run_times": {"this_calculation": ["VASP, vdW-DF-cx single point (14 atoms, 18 k-points, spin-polarised, light settings): 1.7 min on 16 vCPUs (AMD EPYC).", "The learned potential PET-OMat, finite-difference Hessian to precondition DFT's relaxation, 2 runs (14 atoms): 7 to 11 s each on 4 vCPUs (Intel Xeon).", "VASP, vdW-DF-cx relaxation, 2 runs (14 atoms): 3.3 min (36 k-points, 3 steps) and 4.3 min (18 k-points, 4 steps) on 16 vCPUs (AMD EPYC).", "VASP, vdW-DF-cx single point with band energies (14 atoms, 18 k-points, bands at 59 k-points): 6.0 min on 16 vCPUs (AMD EPYC).", "Together these used 4.1 vCPU-hours."]}}